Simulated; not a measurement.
{"formula": "Mg2CdZnS4", "space_group": "I-42m", "property": "electronic permittivity and Born charges", "method": {"name": "HSE06 perturbation theory, with the ions held, on the structure from r²SCAN", "program": "dft", "known_error": "In our tests of HSE06 on 19 crystals without moments, the electronic permittivity was typically 2% from the measured one, and at worst 35% too low."}, "notes": ["The indices and the reflectance, at normal incidence, hold well below the gap and above the vibrations, and the polarisability is by Clausius and Mossotti's relation. A single permittivity is a mean over directions, and the single index and the reflectance follow from the mean electronic permittivity. The principal indices are listed lowest first, and the birefringence is their spread.", "Tensors have x along a and y in the plane of a and b, and a Born tensor is that of the atom at its site's listed position, with a row for each direction of the field.", "The structure's stability wasn't tested in HSE06.", "The remaining notes are on the crystal's structure and ground state.", "The gap in r²SCAN is typically 20 to 30% too narrow, by our tests."], "values": {"electronic_permittivity": 4.41, "refractive_index": 2.1, "principal_refractive_indices": [2.082, 2.11, 2.11], "birefringence": 0.028, "reflectance_below_the_gap": 0.126, "electronic_polarisability_Å3_per_formula_unit": 22.8, "electronic_permittivity_tensor": [[4.45, 0, 0], [0, 4.45, 0], [0, 0, 4.34]], "born_charges_e": [{"site": "Mg", "mean": 1.92, "tensor": [[1.84, -0.02, 0], [0.02, 1.84, 0], [0, 0, 2.07]]}, {"site": "Cd", "mean": 2.11, "tensor": [[2.23, 0, 0], [0, 2.23, 0], [0, 0, 1.88]]}, {"site": "Zn", "mean": 2.01, "tensor": [[2.07, 0, 0], [0, 2.07, 0], [0, 0, 1.89]]}, {"site": "S", "mean": -1.99, "tensor": [[-2.0, -0.17, 0.05], [-0.17, -2.0, 0.05], [0.04, 0.04, -1.98]]}]}, "structure": {"cell": {"a": 5.669, "c": 11.184}, "sites": [["Mg", "4d", 0, 0.5, 0.25], ["Cd", "2a", 0, 0, 0], ["Zn", "2b", 0, 0, 0.5], ["S", "8i", 0.2348, 0.2348, 0.3748]], "relaxed_in": "r²SCAN", "starting_structure": "a calculated one from the Alexandria database"}, "ground_state": {"method": "r²SCAN", "program": "dft", "energy_above_hull_meV_per_atom": 22, "magnetic_order": "none"}, "run_times": {"this_property": ["HSE06 single point (8 atoms, 3×3×3 k-mesh): 6 s on 16 vCPUs (AMD EPYC).", "HSE06 DFPT permittivity and Born charges with their ground state (8 atoms, 3×3×3 k-mesh, 4×4×4 k-mesh for the field's response in a reduced basis, 384-point k-mesh for the sum of the electric susceptibility, 3×3×3 k-mesh for the exact exchange in that response): 8.6 min on 16 vCPUs (AMD EPYC).", "Together these used 2.3 vCPU-hours."]}}